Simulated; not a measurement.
{"formula": "La2Rh5InSi2", "space_group": "P4/mbm", "property": "orbital make-up of the electronic states", "method": {"name": "r²SCAN, with Löwdin's projections of the states", "program": "our DFT code", "known_error": "In our tests on 61 crystals, our DFT code and VASP agreed within 0.05 eV on a centre and 1 point on a share nine times in ten, but another choice of orbitals often changes a share by 10 to 60% of itself, and typically moves a centre by 0.1 eV, or by 0.3 for an early metal's d and 0.7 for a metal's p."}, "notes": ["Our DFT code projects the states on free atoms' orbitals, made orthogonal by Löwdin's method, and our own script averages over energy, so counts and shares are approximate.", "A shell's centre is the mean energy of the middle 80% of its filled states, over all its element's atoms, and its marks are the means around their 10% and 90% points. Its count includes its share of the bonds, so a formally empty shell has one too.", "Energies are from the Fermi level, and states are counted down to −12 eV, or −17 for La 5d, In 5s, In 5p and Si 3p. A shell may have gaps between its marks, so its centre is a mean and needn't be a level. Weight in a distant band can pull a mark far out, and the centre too.", "Densities of states are of both spins, and are converged to about 5%, except beside narrow peaks and in dips. Those at the Fermi level are averaged over about 0.1 eV, so beside a steep edge they take in its tail.", "The rest of the states lies in shells that aren't named, such as most elements' outer s, or in no orbital, as between the atoms. Most metals' empty p shells aren't projected on, so their neighbours' counts and shares take in part of that weight.", "The d shell of La is wide enough to take in part of the neighbours' states, so its weight in the filled states and at the Fermi level can be too high.", "The f shell of La is empty in the free atom, so its count is mixed in from other states, and its weight in the filled states and at the Fermi level depends much on the projection.", "These states are calculated without spin–orbit coupling, which would split In 5p."], "values": {"filled_shells": {"La 5d": {"electrons_per_atom": 2.2, "centre_eV": -3.37, "lower_mark_eV": -7.1, "upper_mark_eV": -1.0}, "La 4f": {"electrons_per_atom": 0.2, "centre_eV": -2.61, "lower_mark_eV": -4.6, "upper_mark_eV": -1.0}, "Rh 4d": {"electrons_per_atom": 8.4, "centre_eV": -2.92, "lower_mark_eV": -4.9, "upper_mark_eV": -1.5}, "In 5s": {"electrons_per_atom": 1.1, "centre_eV": -6.15, "lower_mark_eV": -7.2, "upper_mark_eV": -3.4}, "In 5p": {"electrons_per_atom": 2.2, "centre_eV": -2.7, "lower_mark_eV": -5.5, "upper_mark_eV": -0.7}, "Si 3p": {"electrons_per_atom": 2.5, "centre_eV": -4.38, "lower_mark_eV": -6.2, "upper_mark_eV": -1.4}}, "states_at_the_fermi_level_per_eV_per_atom": 0.26, "mean_states_per_eV_per_atom_in_ranges_from_the_fermi_level": {"−1.5 to 0 eV": 0.42, "−0.3 to 0 eV": 0.23, "0 to 0.3 eV": 0.34, "0 to 1.5 eV": 0.71}, "shares_at_the_fermi_level_percent": {"Rh 4d": 50, "La 5d": 17, "Si 3p": 9, "In 5p": 9, "La 4f": 2, "In 5s": 1, "the rest": 11}, "states_at_the_fermi_level_per_eV_per_atom_of_its_element": {"La 5d": 0.22, "La 4f": 0.02, "Rh 4d": 0.26, "In 5s": 0.037, "In 5p": 0.23, "Si 3p": 0.12}}, "structure": {"cell": {"a": 10.096, "c": 3.507}, "sites": [["La", "4g", 0.178, 0.678, 0], ["Rh", "2c", 0, 0.5, 0.5], ["Rh", "8j", 0.0689, 0.2243, 0.5], ["In", "2a", 0, 0, 0], ["Si", "4g", 0.3805, 0.8805, 0]], "relaxed_in": "r²SCAN", "starting_structure": "a calculated one from the Alexandria database"}, "ground_state": {"method": "r²SCAN", "program": "our DFT code", "energy_above_hull_meV_per_atom": 79, "magnetic_order": "none"}, "notes_on_the_results": {"notes": ["Within 1.5 eV of the Fermi level the density of states, per eV and atom and averaged over about 0.1 eV, is highest (1.05) at +1.30 eV. Within 1.5 eV of the Fermi level it is lowest (0.23) at −0.15 eV."]}, "run_times": {"this_property": ["Our DFT code, r²SCAN single point with density of states (20 atoms, 160 k-points, 931-point k-mesh for the density of states): 92 s on 16 vCPUs (Intel Xeon)."]}}